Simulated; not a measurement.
{"formula": "CuCo2S4", "space_group": "Fd-3m", "property": "phonon-limited electrical resistivity", "method": {"name": "Harmonic phonons and their coupling to the electrons by linear response in r²SCAN, without spin–orbit coupling, and then the Boltzmann equation, whose result our own script scales to the converged plasma energy", "program": "dft", "known_error": "In our tests it gave 0.35 to 1.6 times the measured resistivities of 37 compounds, and typically 0.85 times."}, "notes": ["The mesh of phonons stands for a supercell 13 Å wide. The electrons' smearing of 0.4 eV, with which the phonons were calculated, can hide a weak charge-density wave. For the sums over the Fermi surface, the phonons and their coupling were interpolated onto a much denser mesh.", "In our tests on 20 superconductors, λ in r²SCAN was typically 1.5 times the value inferred from experiment."], "caution": "Some of these results are doubtful; see the notes after them.", "structure": {"origin_choice": 2, "cell": {"a": 9.428}, "sites": [["Cu", "8a", 0.125, 0.125, 0.125], ["Co", "16d", 0.5, 0.5, 0.5], ["S", "32e", 0.2621, 0.2621, 0.2621]], "relaxed_in": "r²SCAN", "starting_structure": "a measured one from the Crystallography Open Database"}, "values": {"resistivity_300K_microohm_cm": 93, "resistivity_rise_300K_percent_per_K": 0.4, "resistivity_77K_microohm_cm": 10, "resistivity_of_8nm_wire_along_best_of_three_axes_300K_microohm_cm": 110, "current_weighted_mean_free_path_300K_nm": 2.4, "drude_lifetime_300K_fs": 7.9, "electronic_thermal_conductivity_by_wiedemann_franz_300K_W_per_m_K": 7.9, "plasma_energy_eV": 2.6, "root_mean_square_fermi_speed_1e6_m_per_s": 0.24, "states_of_both_spins_at_fermi_level_per_eV_per_atom": 0.63, "electron_phonon_coupling_lambda": 0.53, "transport_electron_phonon_coupling": 0.55, "phonon_energy_below_which_half_of_the_transport_coupling_lies_meV": 25, "phonon_energy_below_which_half_of_the_resistivity_at_77K_lies_meV": 15}, "measured": ["Measured: resistivity 400 μΩ cm (295 K, room-temperature literature value).", "Measured: resistivity 400 μΩ cm (spinel, 298 K)."], "ground_state": {"method": "r²SCAN", "program": "dft", "energy_above_hull_meV_per_atom": 0, "magnetic_order": "none"}, "notes_on_the_results": {"notes": ["The density of states is averaged over much less than 0.1 eV, and a mean over that range differs from it.", "In μΩ cm, the resistivity is 1207 times the transport coupling, λ_tr, over the square of the plasma energy in eV, times 0.90 for how fully 300 K excites the phonons, and times 1.02 for the rest: the current favours the states that scatter least, and the bands change within kT of the Fermi level. The rise with temperature and the value at 77 K are by Ziman's formula, which at 77 K lay 10 to 80% above the full Boltzmann equation in our tests.", "The mean free path is so short that a real crystal's resistivity would begin to saturate, below the value given. The wire is a square one along an edge of the cubic cell, whose walls scatter every electron diffusely. Wires in other directions may differ: in our two tests on cubic metals, they gave up to 7% more in NiAl, and about twice as much in ReO₃.", "The mean free path isn't scaled to the converged plasma energy, and its convergence with the mesh for the Fermi surface wasn't checked. With an eighth of the points on the mesh for the Fermi surface, the resistivity comes out 4% lower, and the wire's differs by 12%. The density of states on the mesh for the Fermi surface is 4% below the converged one, so λ is probably about as much too low. The figure that is given for the states at the Fermi level is the converged one, and not the mesh's. The phonons' own mesh wasn't refined.", "The Fermi level lies on a narrow peak, where the density of states is 32% above its mean over about 0.2 eV either way. The smeared phonons don't feel that peak, and scattering would wash it out, so λ may be too high. Spin fluctuations are left out, and if they are strong here they would add to the resistivity."]}, "run_times": {"this_property": ["r²SCAN single point, 2 runs (14 atoms): 7 s (4×4×4 k-mesh) and 15 s (432 k-points) on 4 vCPUs (AMD EPYC).", "r²SCAN relaxation (14 atoms, 6×6×6 k-mesh, 2 steps): 5 s on 16 vCPUs (AMD EPYC).", "r²SCAN DFPT electron–phonon coupling with its ground state, Boltzmann resistivity and Eliashberg equations (14 atoms, 4×4×4 k-mesh, 2×2×2 q-mesh, 12×12×12 fine k- and q-mesh): 43 min on 16 vCPUs (AMD EPYC).", "Together these used 12 vCPU-hours."]}}